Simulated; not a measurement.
{"step": "Si–H + H in a bond of the channel → bare Si + H₂, in a cell of charge −1", "site": "a dangling bond on Si, backed by three Si", "place": "0.5 Å into the Si from interface 2, the lower (001) face of Si under HfSiO₄", "stack": "HfSiO₄ on Si(001)", "series": ["H that takes the H off one passivated site (at H126, a dangling bond on Si, backed by three Si) in a stack of HfSiO₄ on Si(001), by that H", "the step X–H + H in a bond of the channel → bare X + H₂, in a cell of charge −1 (X is the site's own atom), at the dangling bonds in a stack of HfSiO₄ on Si(001)"], "model": "The clean cell has 234 atoms and is 10.9 × 10.9 Å in the plane. It repeats 17 Å of Si and 16 Å of amorphous HfSiO₄, with no vacuum. The cell is a periodic stack of 17 Å of Si(001), at its own r²SCAN lattice in the plane, and 16 Å of amorphous HfSiO₄, of about 5.5 g/cm³. The channel's two faces have 24 Si–O and 4 Si–H bonds, and 2 Si–Si between their own atoms. The film has just enough oxygen to close every shell. The learned potentials NEP89 and PET-MAD melted the film and cooled it over about 160 ps, with restraints that kept the faces' chosen bonds, the layers and a small dipole, and kept it from crystallising. It was chosen from several such quenches for a clean gap and a weak field in the channel, in r²SCAN. r²SCAN made and undid 24 defects in it, to let it settle, and relaxed its atoms and its period. A real interface has many local structures, and this is only one model.", "method": "Plane-wave PAW DFT in our DFT code, with waves that fade out about a cutoff of 510 eV and end at 561, the one k-point (¼, ¼, ¼) and 0.01 eV of Gaussian smearing. A model of springs sketched routes for this step, with its possible partners and the sides from which they meet. A learned potential followed those, and proposed 3 routes. The meta-GGA r²SCAN took a single point at each one's top, and relaxed the ends of each, with all atoms free in a fixed lattice. It ran a climbing-image nudged elastic band of five inner images on 3 of them, and the one with about the lowest top is given, with a preference for the named bonds and for low ends. That path dipped under an end, so it was run again from the dip. The screened hybrid HSE06 then relaxed that route's ends and band again. The values in the double range-separated hybrid HISS are single points on HSE06's structures. A charge's periodic images are removed by this study's own solution of Komsa and Pasquarello's model for layered dielectrics. A band edge is the bulk's in the same functional, lined up by the potential in its layer. Every functional's start, top and end were solved with a search for lower electronic states. This is one step at one site of one model, and another mechanism can be lower. The energies have no vibrations, tunnelling or temperature.", "known_errors": "Against 10 measured activation energies of H₂'s reaction with dangling bonds and of the H's loss, with zero-point terms, HSE06 was 0.35 eV off on average (16% of their size). That missed our marks, but beat predicting no change between like cases. The others' mean misses were: HISS 0.36 eV (17%), r²SCAN 0.39 eV (18%). At the Si and Ge of a channel, its barriers counted from H₂ in the gas were on average 0.33 eV too low (21%), and its energies to free an H atom 0.48 eV too high (18%). Some of the measured barriers count from H₂ dissolved in the oxide, which could move that first error by 0.1 eV (6%) either way. Those are all in Si, SiGe, SiC or SiO₂, and no other material's, passivant's or step's energy was checked. In 162 cases drawn at random, a wider search from another seed found a top over 0.1 eV lower in r²SCAN for 11, by up to 1.05 eV (65% of its barrier). In 124 cases, VASP's r²SCAN barrier on the same structures differed by 0.01 eV on average (0.9%). A site alone was relaxed once from the clean stack's structure, with no search for lower forms. ", "notes": ["In HSE06 and r²SCAN H236 starts on Si14 alone, and not midway in a bond."], "conventions": "The reaction energy is the end's less the start's. Each is this route's own local minimum, with the reactants or the products side by side, and their lowest form can lie well under it. Atoms keep their numbers in the clean stack, but for added ones and the site's own H, which follow those, and z runs across the layers. Each near atom is given in one periodic image, so a bond may cross the cell's edge. An IAO charge is an atom's charge in our DFT code's intrinsic atomic orbitals. This thin cell's gap is wider than the bulk's, so it can hold a carrier on atoms that it would leave in a thick layer.", "bonds_in_HSE06": {"broken": ["Si8–H235", "Si14–H236"], "formed": ["Si14–Si17", "H235–H236"]}, "barrier_eV": {"HSE06": 1.34, "HISS": 1.59, "r²SCAN": 1.21}, "reverse_barrier_eV": {"HSE06": 1.0, "HISS": 1.15, "r²SCAN": 0.94}, "reaction_energy_eV": {"HSE06": 0.34, "HISS": 0.44, "r²SCAN": 0.28}, "eV over the neutral dangling bond alone, H₂ in the gas and an electron at the conduction edge of Si": {"start": {"HSE06": -0.38, "HISS": -0.44, "r²SCAN": -0.25}, "top": {"HSE06": 0.96, "HISS": 1.15, "r²SCAN": 0.96}, "end": {"HSE06": -0.04, "HISS": 0.0, "r²SCAN": 0.03}}, "agreement_of_the_functionals": {"spread_of_the_barrier": "0.38 eV, or 28% of HSE06's barrier", "all_give_the_reaction_energy_one_sign": true}, "paths": {"HSE06": {"distance_along_it_angstrom": [0.0, 0.6, 1.16, 1.82, 2.8, 3.43, 3.65], "uncorrected_energy_eV": [0.0, 0.12, 0.51, 1.33, 0.37, 0.32, 0.32], "lengths_angstrom": {"Si8–H235": [1.49, 1.49, 1.51, 1.73, 2.36, 2.48, 2.51], "Si14–Si17": [3.07, 2.98, 2.9, 2.73, 2.4, 2.41, 2.4], "Si14–H236": [1.53, 1.54, 1.55, 1.88, 2.55, 2.89, 2.78], "Si15–H236": [2.7, 2.73, 2.78, 2.74, 2.98, 3.21, 3.13], "Si24–H236": [2.88, 2.83, 2.79, 2.86, 3.2, 3.63, 3.49], "H235–H236": [2.92, 2.49, 1.96, 1.16, 0.76, 0.75, 0.75]}}, "r²SCAN": {"distance_along_it_angstrom": [0.0, 0.54, 1.26, 1.83, 2.39, 3.05, 3.58], "uncorrected_energy_eV": [0.0, 0.09, 0.6, 1.2, 0.54, 0.28, 0.26], "lengths_angstrom": {"Si8–H235": [1.49, 1.49, 1.52, 1.72, 2.13, 2.42, 2.53], "Si14–Si17": [3.07, 2.98, 2.89, 2.74, 2.44, 2.4, 2.41], "Si14–H236": [1.53, 1.54, 1.56, 1.86, 2.38, 2.65, 2.82], "Si15–H236": [2.72, 2.75, 2.81, 2.78, 2.84, 3.09, 3.13], "Si24–H236": [2.88, 2.84, 2.8, 2.87, 3.04, 3.36, 3.52], "H235–H236": [2.93, 2.56, 1.87, 1.17, 0.78, 0.75, 0.75]}}}, "hydrogen's_vibrations_in_r²SCAN": {"moving_atoms_with_all_others_held": ["H235", "H236"], "harmonic_modes_per_cm": {"start": [577, 618, 660, 745, 1888, 2146], "top": ["1282i", 507, 686, 876, 1013, 1300], "end": [157, 265, 359, 436, 519, 4225]}, "zero_point_energy_to_add_eV": {"barrier": {"H": -0.14, "D": -0.099}, "reverse_barrier": {"H": -0.098, "D": -0.069}, "reaction_energy": {"H": -0.042, "D": -0.03}}}, "rates": {"about": "Estimates as (kT/h) exp(−barrier/kT), with any zero-point term above, and with no entropy or tunnelling. They are for atoms that already lie as at that end, so the supply of a reactant isn't in them. A barrier under 0.15 eV has none, nor has a path with no top between its ends, or an end that is held or that lies over a dip. The isotope ratio is from the harmonic partition functions of the modes above. An error of 0.1 eV is a factor of 18 at 125 °C, and of 6 at 400 °C.", "forward at 125 °C": {"log10_per_second": {"HSE06": -2.3, "HISS": -5.4, "r²SCAN": -0.6}, "spread_in_decades": 4.8, "rate_over_that_with_D_for_every_moving_H": 3.5}, "forward at 400 °C": {"log10_per_second": {"HSE06": 4.2, "HISS": 2.3, "r²SCAN": 5.1}, "spread_in_decades": 2.8, "rate_over_that_with_D_for_every_moving_H": 2.2}, "reverse at 125 °C": {"log10_per_second": {"HSE06": 1.5, "HISS": -0.4, "r²SCAN": 2.3}, "spread_in_decades": 2.7, "rate_over_that_with_D_for_every_moving_H": 4.2}, "reverse at 400 °C": {"log10_per_second": {"HSE06": 6.4, "HISS": 5.3, "r²SCAN": 6.8}, "spread_in_decades": 1.5, "rate_over_that_with_D_for_every_moving_H": 2.7}}, "electrons_in_HSE06": {"gap of Si, eV": 1.13, "start": {"iao_charges": {"H235": -0.07, "H236": -0.15, "Si8": 0.06, "Si15": -0.09, "Si24": 0.01}}, "top": {"iao_charges": {"H235": 0.01, "H236": -0.15, "Si8": -0.14, "Si15": -0.08, "Si24": 0.02}, "localised orbitals over the valence edge of Si": [{"eV": -0.48, "spin": "both", "filling": 1.0, "largest_shares": {"Si8": 0.1, "Si15": 0.06, "Si17": 0.04, "Si5": 0.04}}, {"eV": 0.45, "spin": "both", "filling": 1.0, "largest_shares": {"Si8": 0.14, "Si17": 0.13, "H236": 0.12, "H235": 0.06}}]}, "end": {"iao_charges": {"H235": 0.01, "H236": -0.03, "Si8": -0.31, "Si15": -0.07, "Si24": 0.01}, "localised orbitals over the valence edge of Si": [{"eV": 0.51, "spin": "both", "filling": 1.0, "largest_shares": {"Si8": 0.41, "Si16": 0.07, "Si5": 0.06}}]}}, "ends_in_HSE06": {"start": [{"atom": "H235", "bonds_angstrom": {"Si8": 1.488}}, {"atom": "H236", "bonds_angstrom": {"Si14": 1.532}}, {"atom": "Si8", "bonds_angstrom": {"H235": 1.488, "Si15": 2.335, "Si16": 2.348, "Si5": 2.403}, "bond_angles_degrees": [102.7, 108.0, 109.6, 111.6, 111.9, 112.4]}, {"atom": "Si15", "bonds_angstrom": {"Si8": 2.335, "Si23": 2.347, "Si24": 2.37, "Si7": 2.387}, "bond_angles_degrees": [98.3, 104.1, 109.2, 110.6, 115.9, 116.4]}, {"atom": "Si24", "bonds_angstrom": {"Si14": 2.349, "Si15": 2.37, "Si32": 2.372, "Si29": 2.385}, "bond_angles_degrees": [93.3, 105.5, 109.7, 111.3, 117.2, 119.3]}], "end": [{"atom": "H235", "bonds_angstrom": {"H236": 0.752}}, {"atom": "H236", "bonds_angstrom": {"H235": 0.752}}, {"atom": "Si8", "bonds_angstrom": {"Si15": 2.368, "Si16": 2.371, "Si5": 2.401}, "bond_angles_degrees": [95.6, 101.1, 103.4]}, {"atom": "Si15", "bonds_angstrom": {"Si23": 2.352, "Si8": 2.368, "Si24": 2.389, "Si7": 2.393}, "bond_angles_degrees": [101.1, 106.5, 106.6, 108.6, 112.7, 119.5]}, {"atom": "Si24", "bonds_angstrom": {"Si32": 2.376, "Si14": 2.379, "Si15": 2.389, "Si29": 2.394}, "bond_angles_degrees": [104.5, 108.5, 109.2, 109.2, 112.0, 113.2]}]}, "near_atoms_in_HSE06_angstrom": {"start": {"H236": [-0.33, -0.38, -0.13], "H235": [-0.58, 2.38, -1.05], "Si14": [0.5, -1.24, 0.83], "Si8": [-0.98, 2.78, 0.33], "Si15": [-1.99, 1.02, 1.49], "Si3": [2.7, -0.65, 0.11], "Si24": [-0.53, -0.37, 2.74], "O173": [0.62, -1.48, -2.69], "O121": [2.96, 0.16, -1.3], "O124": [-1.08, -2.98, -1.2], "Si6": [-0.32, -3.35, 0.22], "O125": [-3.13, -0.54, -1.43], "Si7": [-3.58, -0.1, 0.1], "Si199": [-0.58, -2.61, -2.67], "Si16": [0.8, 3.71, 1.54], "Si32": [0.82, 0.92, 4.21], "O159": [0.3, 1.75, -4.03], "O130": [-1.84, -2.12, -3.56], "Si17": [2.07, -2.93, 2.86], "O188": [-2.17, 2.66, -3.44], "O116": [-4.82, 0.94, -0.29], "Si29": [-1.81, -1.81, 4.14], "Si140": [-1.29, 1.73, -4.39], "Si23": [-3.3, 2.29, 2.96], "Si5": [-2.76, 4.38, 0.15], "O123": [-3.23, 4.34, -1.42], "O234": [0.78, 4.32, -3.56], "Si22": [-0.51, 5.05, 2.96], "Si12": [-4.57, 3.66, 1.53]}, "top, those over 0.1 Å from the start": {"H236": [0.0, 0.0, 0.0], "H235": [-0.26, 1.06, -0.37], "Si14": [0.72, -1.37, 1.06], "Si8": [-0.89, 2.56, 0.23], "O124": [-1.04, -2.88, -1.16], "Si5": [-2.67, 4.27, 0.09]}, "end, those over 0.1 Å from the start": {"H236": [-0.12, -0.3, -0.76], "H235": [-0.25, 0.44, -0.8], "Si14": [0.94, -1.71, 1.39], "Si8": [-0.87, 2.73, 0.02], "Si15": [-1.89, 1.1, 1.4], "O124": [-0.96, -2.79, -1.08], "Si17": [2.19, -3.04, 2.95], "Si5": [-2.69, 4.29, 0.12]}}, "other_routes_in_r²SCAN": ["Its top lies 0.04 eV over the given one's.", "Its top lies 0.16 eV over the given one's."], "run_times": ["r²SCAN relaxation in our DFT code (234 atoms): 97 s on 16 vCPUs (AMD EPYC).", "r²SCAN single point with a search for lower states in our DFT code, 5 runs (233 to 235 atoms): 160 to 1,099 s each on 16 vCPUs (AMD EPYC, Intel Xeon 6975P-C, Intel Xeon Platinum 8488C).", "sketches of the reaction's routes from a model of springs: 4 s on 2 vCPUs (AMD EPYC).", "searches for saddles and their ends with a learned potential, and not DFT (235 atoms): 58 s on one shared H100.", "r²SCAN single point in our DFT code, 3 runs (235 atoms): 52 to 64 s each on 16 vCPUs (AMD EPYC).", "r²SCAN relaxation of a reaction's end in our DFT code, 9 runs (233 to 235 atoms): 111 to 561 s each on 16 vCPUs (AMD EPYC, AMD EPYC 9755, Intel Xeon, Intel Xeon 6975P-C).", "r²SCAN elastic band in our DFT code, 4 runs (235 atoms): 962 to 1,499 s each on 16 vCPUs (AMD EPYC 9755, Intel Xeon 6975P-C).", "HSE06 relaxation in our DFT code (234 atoms): 419 s on 16 vCPUs (AMD EPYC).", "HSE06 single point with a search for lower states in our DFT code (234 atoms): 46 s on one H200.", "HSE06 relaxation of a reaction's end in our DFT code, 3 runs (233 to 235 atoms): 1,569 to 1,929 s each on 16 vCPUs (Intel Xeon, Intel Xeon Platinum 8488C).", "HSE06 elastic band in our DFT code (235 atoms): 3,108 s on 32 vCPUs (AMD EPYC).", "HSE06 single point with a search for lower states in our DFT code, 4 runs (233 to 235 atoms): 991 to 1,873 s each on 32 vCPUs (AMD EPYC, AMD EPYC 9755, Intel Xeon).", "HISS single point with a search for lower states in our DFT code, 4 runs (233 to 235 atoms): 1,151 to 1,872 s each on 32 vCPUs (AMD EPYC, Intel Xeon).", "HISS single point with a search for lower states in our DFT code (234 atoms): 94 s on one H100.", "r²SCAN displacements of hydrogen in our DFT code, 3 runs (235 atoms): 516 to 856 s each on 16 vCPUs (AMD EPYC 9755, Intel Xeon, Intel Xeon 6975P-C)."]}